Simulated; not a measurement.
{"material": "amorphous SiO₂/largely crystalline HfO₂ with an oxide layer of 50% Ga and 50% Nb", "family": "dipole layers between amorphous silica and largely crystalline hafnia", "design": {"dopant": "Ga", "codopant": "Nb", "share": 50}, "added_cations_1e14_per_cm2": {"Ga": 3.63, "Nb": 3.63}, "method": "Learned potentials made this structure. NEP89 quenched the two films, and PET-MAD relaxed them, and then, with every mass set to 25 u, melted the middle of the stack at 5000 K, held it at 3200 K for 4.5 ps, cooled it to 1400 K in 9 ps and then to 100 K, and relaxed it. r²SCAN at 500 eV (PAW, Γ point, dipole correction) then relaxed it for up to 12 steps, towards 0.12 eV/Å. Atoms tagged 0 stayed where the potentials put them, and those tagged 2 moved as one body. The undoped stacks' and crystalline oxides' values were calculated beforehand in the DFT code, with the same PAW files. A threshold shift is the vacuum step of a blank, which is the same stack with a layer of HfO₂, less this stack's.", "check_against_measurements": "This method missed its check: for six elements, differences between mean shifts were 0.32 V off, where 0.25 was allowed and predicting no change gives 0.44. That supports a large change's direction, and not its size. The other quantities are unchecked. No measured shift was compared for Ga. No measured shift was compared for Nb.", "limits": "There is no silicon channel, gate metal or fixed charge, and the layer was put at the interface by hand. The potentials have no explicit long-range electrostatics. PET-MAD's energies favour large dipoles more than r²SCAN's do, so it probably exaggerates differences between layers. The slab's free faces can set its gap. The melt's height is fixed by an assumed volume for each oxide, which the added thickness mostly repeats.", "note": "This is one small glass. Its step scatters from glass to glass by 0.6 to 1.2 V, depending on the layer, so only the mean of many is a prediction. A state's shares are as the DFT code divides it among the atoms, and another division would give other shares.", "zero_of_the_shifts": "The blank only adds HfO₂ to HfO₂, which should shift nothing, yet its vacuum step lies 0.26 ± 0.05 V from that of the stack with no layer, for an unknown cause. So the zero of these shifts is unsure by about that much, and those from the blank were mostly more negative than the measured ones. This layer's mean shift is negative from the blank and positive from the stack with no layer, so the calculation doesn't show which way it moves a threshold.", "threshold_shift_of_all_cells_V": {"mean": -0.053, "standard_error": 0.07, "cells": 127, "mean_from_the_stack_with_no_layer": 0.209}, "r2SCAN": {"vacuum_step_hafnia_less_silica_eV": -0.328, "slab_gap_eV": 3.173, "highest_filled_state_shares": {"O": 0.95, "Si": 0.0, "Hf": 0.05, "Nb": 0.0, "Ga": 0.0}, "lowest_empty_state_shares": {"O": 0.32, "Si": 0.0, "Hf": 0.03, "Nb": 0.64, "Ga": 0.01}, "threshold_shift_V": -0.962, "largest_force_left_eV_per_angstrom": 0.098, "dopants": {"Ga": {"effective_coordination_number": 4.27, "oxygen_bond_angstrom": 1.872, "share_of_its_oxygens_on_Si": 0.18, "share_of_its_oxygens_on_Hf": 0.71}, "Nb": {"effective_coordination_number": 4.58, "oxygen_bond_angstrom": 1.916, "share_of_its_oxygens_on_Si": 0.0, "share_of_its_oxygens_on_Hf": 0.72}}, "Si_O_Si_bridges": 46, "oxygens_on_one_Si": 4, "O_O_bonds": 0}, "structure_from_the_learned_potentials": {"cell_angstrom": [10.5, 10.5, 29.0], "elements": "O Si O Si O O O Si Si Si Si O O O O O O O Si O O O O O O O O Si Si O O O Si Si Si Si O O O O O Si O Si Si O O Si O O O Si Si Si O O Si O O O O O O O O O O Si Si O O Si O O O Hf Hf O O O O Hf Hf O O Hf O O O Hf Hf O Hf O O O O O O Hf Hf Hf O Hf Hf O O O O O O O O O Hf Hf Hf O O O O Hf Hf O O O Hf O O Hf O Hf Hf O Hf O O O O Hf O O O O O O O Nb Ga O Nb Ga O Nb O O Nb Ga O O O O Ga O O O O O", "tags": "000111001000100001110011001000101100001100001110000111111100111110111110122111221122221221111121112222111211111111122221222222111121212122122222111111111111111111111111", "positions_angstrom": [[5.39, 8.342, 5.698], [2.246, 3.444, 5.781], [2.34, 6.485, 7.765], [3.561, 8.908, 10.663], [9.109, 5.387, 10.499], [6.369, 9.48, 12.754], [1.194, 2.421, 5.064], [0.856, 8.887, 6.28], [7.724, 4.757, 9.924], [4.861, 2.137, 6.396], [2.404, 6.354, 6.136], [0.125, 1.775, 7.389], [9.688, 9.36, 10.099], [1.341, 10.381, 5.842], [5.27, 7.155, 8.013], [6.27, 3.005, 6.408], [5.158, 4.375, 8.256], [3.086, 3.776, 9.856], [2.006, 0.893, 10.869], [5.684, 6.933, 12.738], [3.773, 2.955, 5.489], [7.704, 4.504, 8.292], [8.828, 10.344, 12.427], [3.986, 5.747, 11.188], [3.962, 6.274, 5.768], [1.108, 8.76, 7.877], [2.416, 7.876, 10.088], [6.443, 4.4, 7.261], [5.823, 9.786, 6.311], [7.312, 9.922, 5.722], [7.333, 10.468, 10.326], [1.628, 7.661, 5.541], [5.512, 5.667, 11.745], [6.316, 2.865, 11.485], [0.986, 2.712, 8.369], [5.941, 8.342, 8.869], [6.418, 5.698, 6.269], [5.719, 9.681, 7.94], [3.083, 10.364, 10.194], [10.319, 8.127, 12.286], [4.353, 1.982, 7.947], [0.433, 1.247, 5.885], [5.031, 0.62, 5.838], [8.786, 10.09, 6.275], [10.064, 9.587, 11.664], [5.048, 8.499, 10.175], [3.819, 8.874, 12.254], [1.553, 7.498, 8.779], [9.752, 8.802, 6.012], [9.444, 0.815, 5.423], [1.853, 4.984, 5.446], [2.792, 4.654, 11.207], [0.05, 5.283, 9.815], [5.149, 8.453, 13.081], [0.858, 0.037, 11.645], [0.563, 9.228, 18.179], [7.286, 0.076, 11.969], [5.247, 2.546, 10.317], [0.121, 3.906, 9.016], [8.699, 10.322, 7.89], [7.533, 8.212, 9.09], [6.542, 5.74, 10.472], [5.78, 4.156, 12.367], [0.197, 6.69, 9.082], [1.414, 1.75, 9.612], [2.088, 3.343, 7.38], [1.243, 5.353, 10.979], [8.327, 9.635, 9.306], [4.42, 3.167, 9.078], [7.647, 3.334, 10.69], [6.67, 1.543, 12.339], [5.295, 6.881, 6.411], [3.244, 2.071, 17.817], [7.779, 0.517, 23.932], [7.45, 9.267, 22.119], [4.984, 5.852, 19.776], [4.754, 9.22, 19.721], [5.989, 7.547, 20.259], [10.219, 0.522, 23.881], [4.922, 9.273, 21.923], [4.038, 6.1, 17.866], [0.26, 5.68, 16.411], [1.088, 4.017, 22.408], [2.528, 4.016, 23.934], [4.969, 7.522, 23.881], [8.924, 5.767, 23.508], [8.737, 0.551, 20.31], [7.778, 4.017, 23.936], [2.201, 2.267, 22.12], [9.839, 2.293, 19.876], [2.104, 7.611, 18.494], [3.486, 0.511, 19.914], [2.0, 3.829, 18.597], [6.012, 0.493, 20.303], [2.529, 0.516, 23.934], [3.546, 7.468, 19.903], [3.672, 4.032, 19.666], [0.811, 0.521, 20.154], [7.451, 2.268, 22.12], [3.673, 5.766, 23.509], [3.674, 9.265, 23.508], [6.338, 4.018, 22.409], [8.315, 9.22, 15.601], [9.841, 6.131, 19.655], [9.773, 9.333, 19.883], [2.201, 9.267, 22.119], [1.85, 7.252, 16.41], [1.014, 0.466, 16.421], [4.741, 8.558, 14.685], [0.927, 3.731, 20.281], [8.732, 7.679, 20.019], [1.58, 4.018, 16.553], [6.416, 5.275, 18.297], [2.287, 7.31, 13.542], [4.619, 2.185, 19.83], [1.087, 0.517, 22.408], [8.924, 2.268, 23.509], [10.219, 4.022, 23.878], [10.173, 2.274, 21.924], [6.09, 3.888, 20.339], [7.779, 7.517, 23.933], [1.088, 7.517, 22.406], [8.924, 9.267, 23.508], [2.528, 7.516, 23.932], [10.172, 9.276, 21.922], [10.172, 5.776, 21.922], [1.962, 0.401, 18.432], [5.654, 3.73, 16.136], [8.954, 4.297, 19.788], [0.747, 6.526, 12.881], [2.201, 5.766, 22.119], [6.374, 9.157, 16.169], [6.338, 7.517, 22.408], [8.653, 10.018, 18.12], [6.338, 0.516, 22.407], [9.579, 3.942, 16.218], [7.451, 5.766, 22.122], [10.22, 7.522, 23.878], [1.243, 5.691, 18.516], [3.674, 2.266, 23.51], [4.923, 2.273, 21.925], [4.968, 4.021, 23.88], [4.969, 0.519, 23.88], [4.922, 5.776, 21.924], [10.38, 6.03, 14.492], [2.751, 1.74, 11.99], [8.209, 2.272, 18.565], [9.696, 10.097, 16.585], [7.354, 3.849, 18.951], [3.587, 2.26, 14.943], [0.25, 2.541, 16.07], [2.454, 2.612, 13.544], [0.827, 7.639, 20.187], [5.348, 5.624, 16.568], [0.618, 2.238, 18.214], [5.762, 1.982, 18.212], [4.759, 2.086, 16.375], [3.157, 7.35, 15.1], [6.059, 9.565, 18.099], [3.236, 9.297, 18.124], [0.793, 2.49, 14.318], [2.52, 4.278, 12.742], [7.265, 0.668, 18.915], [9.163, 1.268, 16.101], [9.524, 6.483, 17.676], [5.675, 0.583, 15.823], [6.356, 7.15, 16.263], [4.136, 5.82, 15.186]]}, "structure_after_r2SCAN": {"cell_angstrom": [10.5, 10.5, 29.0], "elements": "O Si O Si O O O Si Si Si Si O O O O O O O Si O O O O O O O O Si Si O O O Si Si Si Si O O O O O Si O Si Si O O Si O O O Si Si Si O O Si O O O O O O O O O O Si Si O O Si O O O Hf Hf O O O O Hf Hf O O Hf O O O Hf Hf O Hf O O O O O O Hf Hf Hf O Hf Hf O O O O O O O O O Hf Hf Hf O O O O Hf Hf O O O Hf O O Hf O Hf Hf O Hf O O O O Hf O O O O O O O Nb Ga O Nb Ga O Nb O O Nb Ga O O O O Ga O O O O O", "tags": "000111001000100001110011001000101100001100001110000111111100111110111110122111221122221221111121112222111211111111122221222222111121212122122222111111111111111111111111", "positions_angstrom": [[5.39, 8.342, 5.698], [2.246, 3.444, 5.781], [2.34, 6.485, 7.765], [3.562, 8.869, 10.65], [9.127, 5.374, 10.506], [6.406, 9.461, 12.737], [1.194, 2.421, 5.064], [0.856, 8.887, 6.28], [7.753, 4.731, 9.918], [4.861, 2.137, 6.396], [2.404, 6.354, 6.136], [0.125, 1.775, 7.389], [9.694, 9.328, 10.119], [1.341, 10.381, 5.842], [5.27, 7.155, 8.013], [6.27, 3.005, 6.408], [5.158, 4.375, 8.256], [3.092, 3.75, 9.823], [2.062, 0.848, 10.791], [5.744, 6.934, 12.617], [3.773, 2.955, 5.489], [7.704, 4.504, 8.292], [8.856, 10.371, 12.417], [4.005, 5.69, 11.176], [3.962, 6.274, 5.768], [1.108, 8.76, 7.877], [2.418, 7.816, 10.105], [6.443, 4.4, 7.261], [5.823, 9.786, 6.311], [7.312, 9.922, 5.722], [7.351, 10.463, 10.321], [1.628, 7.661, 5.541], [5.536, 5.63, 11.704], [6.358, 2.85, 11.472], [0.986, 2.712, 8.369], [5.941, 8.342, 8.869], [6.418, 5.698, 6.269], [5.719, 9.681, 7.94], [3.046, 10.266, 10.062], [10.416, 8.207, 12.366], [4.353, 1.982, 7.947], [0.433, 1.247, 5.885], [5.031, 0.62, 5.838], [8.786, 10.09, 6.275], [10.101, 9.619, 11.673], [5.054, 8.472, 10.174], [3.84, 8.897, 12.24], [1.553, 7.498, 8.779], [9.752, 8.802, 6.012], [9.444, 0.815, 5.423], [1.853, 4.984, 5.446], [2.828, 4.582, 11.206], [0.074, 5.266, 9.839], [5.186, 8.421, 13.024], [0.881, 0.083, 11.603], [0.858, 8.805, 17.956], [7.31, 0.07, 11.964], [5.291, 2.554, 10.295], [0.121, 3.906, 9.016], [8.699, 10.322, 7.89], [7.536, 8.215, 9.074], [6.553, 5.699, 10.423], [5.836, 4.142, 12.348], [0.214, 6.676, 9.111], [1.439, 1.747, 9.584], [2.088, 3.343, 7.38], [1.269, 5.292, 11.0], [8.343, 9.626, 9.313], [4.436, 3.16, 9.075], [7.695, 3.304, 10.674], [6.694, 1.532, 12.328], [5.295, 6.881, 6.411], [3.519, 1.662, 17.584], [8.09, 0.085, 23.723], [7.762, 8.835, 21.91], [5.282, 5.422, 19.57], [5.052, 8.788, 19.524], [6.288, 7.117, 20.037], [10.531, 0.09, 23.672], [5.233, 8.842, 21.713], [4.28, 5.647, 17.65], [0.483, 5.263, 16.238], [1.399, 3.585, 22.198], [2.839, 3.584, 23.725], [5.28, 7.09, 23.672], [9.236, 5.336, 23.298], [9.04, 0.13, 20.116], [8.09, 3.585, 23.727], [2.512, 1.835, 21.91], [10.133, 1.876, 19.678], [2.388, 7.18, 18.301], [3.793, 0.098, 19.687], [2.292, 3.423, 18.383], [6.315, 0.076, 20.094], [2.84, 0.084, 23.724], [3.851, 7.029, 19.687], [3.966, 3.606, 19.451], [1.116, 0.098, 19.929], [7.762, 1.837, 21.911], [3.984, 5.335, 23.299], [3.985, 8.834, 23.298], [6.649, 3.587, 22.2], [8.598, 8.82, 15.397], [10.139, 5.703, 19.485], [10.078, 8.911, 19.683], [2.512, 8.835, 21.91], [2.085, 6.821, 16.238], [1.293, 0.068, 16.218], [4.847, 8.338, 14.63], [1.232, 3.309, 20.072], [9.039, 7.261, 19.834], [1.835, 3.611, 16.339], [6.687, 4.871, 18.066], [2.446, 7.09, 13.414], [4.921, 1.768, 19.636], [1.399, 0.086, 22.199], [9.236, 1.836, 23.3], [10.531, 3.591, 23.669], [10.485, 1.842, 21.714], [6.4, 3.469, 20.118], [8.091, 7.085, 23.724], [1.4, 7.086, 22.196], [9.235, 8.835, 23.299], [2.84, 7.084, 23.722], [10.484, 8.845, 21.713], [10.483, 5.344, 21.713], [2.262, -0.026, 18.216], [5.88, 3.354, 15.941], [9.244, 3.869, 19.581], [0.792, 6.521, 12.816], [2.512, 5.334, 21.91], [6.665, 8.784, 15.994], [6.649, 7.086, 22.198], [8.956, 9.606, 17.915], [6.649, 0.085, 22.198], [9.816, 3.545, 16.021], [7.762, 5.335, 21.912], [10.531, 7.09, 23.669], [1.504, 5.27, 18.317], [3.985, 1.834, 23.3], [5.234, 1.841, 21.716], [5.28, 3.59, 23.671], [5.281, 0.087, 23.67], [5.233, 5.344, 21.715], [10.51, 5.823, 14.378], [2.968, 1.604, 11.848], [8.499, 1.856, 18.366], [9.994, 9.672, 16.381], [7.647, 3.446, 18.716], [3.87, 1.914, 14.746], [0.489, 2.13, 15.899], [2.693, 2.394, 13.45], [1.13, 7.222, 19.983], [5.593, 5.238, 16.351], [0.9, 1.839, 18.006], [6.042, 1.577, 17.995], [5.035, 1.688, 16.187], [3.38, 6.996, 14.95], [6.366, 9.159, 17.914], [3.528, 8.862, 17.926], [1.027, 2.1, 14.151], [2.609, 4.085, 12.696], [7.578, 0.251, 18.725], [9.428, 0.848, 15.916], [9.769, 6.03, 17.517], [5.943, 0.188, 15.63], [6.562, 6.801, 16.076], [4.4, 5.494, 14.947]]}, "run_times": ["melt and quench of 2 cells with the learned potential PET-MAD, 64 runs (168 atoms): 3,096 to 5,842 s each on 4 vCPUs (AMD EPYC, Intel Xeon).", "r²SCAN relaxation, 127 runs (168 atoms): 116 to 860 s each on 16 vCPUs (AMD EPYC, Intel Xeon).", "HSE06 single point, 4 runs (168 atoms): 423 to 811 s each on 16 vCPUs (AMD EPYC, Intel Xeon)."]}